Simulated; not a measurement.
{"title": "Ga(CH₃)₃(g) → Ga(CH₃)₂* + CH₃*, at neighbouring atoms of two dimers in one row (bare Ge and bare Ge) on otherwise H-covered Si(001)-2×1", "sort": "dissociative adsorption", "process": "epitaxy on Si from the vapour, or its doping, pretreatment or contamination", "equation": "Ga(CH₃)₃(g) → Ga(CH₃)₂* + CH₃*", "surface": "H-covered Si(001)-2×1: rows of dimers, eight to a cell. Each dangling bond bears H, except at the reacting site. The site is neighbouring atoms of two dimers in one row (Ge and Ge), which are bare. What it costs to uncover a site isn't counted. In the equation, * marks a group on the surface.", "molecules": ["trimethylgallium"], "series": [{"series": "dissociative adsorption, as the reaction changes (crystal: Si; face: (001)-2×1; cover of the other sites: H; at neighbouring atoms of two dimers in one row (bare Ge and bare Ge))", "what_changes": "the reaction", "here": "Ga(CH₃)₃(g) → Ga(CH₃)₂* + CH₃*"}, {"series": "dissociative adsorption, as the site's atoms change (reaction: Ga(CH₃)₃(g) → Ga(CH₃)₂* + CH₃*; crystal: Si; face: (001)-2×1; cover of the other sites: H; site: neighbouring atoms of two dimers in one row)", "what_changes": "the site's atoms", "here": "at neighbouring atoms of two dimers in one row (bare Ge and bare Ge)"}, {"series": "dissociative adsorption, as the site changes (reaction: Ga(CH₃)₃(g) → Ga(CH₃)₂* + CH₃*; crystal: Si; face: (001)-2×1; cover of the other sites: H; site's atoms: Ge and Ge)", "what_changes": "the site", "here": "at neighbouring atoms of two dimers in one row (bare Ge and bare Ge)"}], "method": {"slab": "The slab has 7 atomic layers, and was built at the bulk's r²SCAN+rVV10 lattice constants. Its lowest two layers are held, as is the underside's ending of H. The top's reconstruction and cover were chosen, and weren't tested against others. For this record DFT relaxed all but the 64 held atoms of the slab's 158 (Ge₂Si₁₁₀H₄₆), in a periodic cell of 15.37 by 15.37 Å at 90° (2.36 nm²) that is 27.5 Å high.", "dft": "Plane-wave PAW DFT in our DFT code, with a cutoff of 510 eV (around which the plane waves fade out), the single k-point (0.25, 0.25), Gaussian smearing of 0.02 eV and a dipole correction. Each gas is one molecule in a box, at the same cutoff. Structures were converged on r²SCAN+rVV10's own forces, to 0.03 eV/Å unless a doubt says otherwise, by our optimiser, in which a learned potential only chooses the next point. Each energy is then a single point with a search for lower electronic states, magnetic ones included. The values in HSE06-D3(BJ), rev-vdW-DF2 and RPBE are such single points on r²SCAN+rVV10's structures, and not those methods' own minima or saddles. RPBE has no dispersion term, so can put a state that dispersion binds, as it does a large adsorbed molecule, far too high.", "search": "Paths were searched with the potential PET-MAD (PET-MAD-S 1.6, learned from r²SCAN without spin), with D3(BJ) added. From 2 choices of reacting atoms it relaxed 104 poses with the bonds half made, tried to climb from 10 of them to saddles, and drove the bonds from 10 other starts, and found 10 paths, repeats included. DFT puts this surface lowest with opposed spins on its two bare atoms, but the potential knows no spin and searched on the closed shell's structure, so a radical's route could have been missed. 2 of the lowest paths were then tried in DFT. The record gives one that runs downhill from the gas if there is one, and otherwise the lowest, preferring those without side reactions. A lower path, or another reaction altogether, may exist. Any barrier between the gas and the path's start wasn't searched for in DFT."}, "known_errors": ["This sort of step missed our check against measurements. Against 3 measured activation energies of hydrides' and HCl's sticking on Si(001) and Ge(001), with zero-point terms added and the lowest of our mechanisms for each, r²SCAN+rVV10 was off by 0.33 eV on average (98% of their mean size), and too low in each. On the same structures the error was 0.26 eV (77%) in HSE06-D3(BJ), 0.21 eV (62%) in rev-vdW-DF2, 0.19 eV (57%) in RPBE. An apparent activation energy of sticking is only a rough measure of the saddle's energy from the gas.", "In 94 random steps of this kind, a second search with two to four times the tries found a path more than 0.1 eV lower, or one with no barrier, in 6, where barriers averaged 1.0 eV. Six slower ones hadn't ended, and neither search can find a mechanism that wasn't among its routes.", "On our structures, mostly of non-metals, VASP's single points repeated 133 of r²SCAN+rVV10's barriers to 0.008 eV on average (1% of their mean size), and 159 reaction energies to 0.012 eV (1%). A finer k-mesh moved such values by under 0.01 eV on average (under 1%), and by 0.17 eV at most.", "Energies are electronic ones, extrapolated to no smearing, with no zero-point, thermal or entropy terms and no spin–orbit coupling. They hold for this slab and coverage, and the slab's size wasn't varied for this case."], "reacting_bonds": {"site_and_mechanism": "Ga(CH₃)₂ goes to a surface Ge atom and CH₃ to the other", "bonds_to_form": ["Ga159–Ge11", "C160–Ge15"], "bonds_to_break": ["Ga159–C160"]}, "outcome": "No barrier was found along this path. DFT followed it downhill to the reacted state. It starts 0.17 eV below the reactants apart, with the gas's nearest atom 3.4 Å from one of the surface's.", "values": [{"quantity": "barrier from the path's start to its end", "definition": "No saddle was found, in r²SCAN+rVV10. The other methods didn't test that.", "eV": {"r²SCAN+rVV10": 0.0}}, {"quantity": "reaction energy", "definition": "The energy of the path's end less that of the reactants apart. It's negative where the step releases energy. The product is the minimum in which this path ends, and may not be the lowest.", "eV": {"r²SCAN+rVV10": -2.47, "HSE06-D3(BJ)": -2.66, "rev-vdW-DF2": -2.36, "RPBE": -1.67}, "agreement": "The slab's 3 methods with dispersion agree on the sign, and span 0.30 eV, or 12% of r²SCAN+rVV10's value. RPBE, without dispersion, has the same sign as r²SCAN+rVV10."}], "states": {"about": "All of these are r²SCAN+rVV10's, unless a key names another method. An atom's number is its place in the cell, and a bonded neighbour is any atom within about 1.3 times the sum of the covalent radii, which at a saddle can be a mere contact. Energies count from the surface before the step, with any arriving gas far away. Stiff vibrations are the harmonic ones above 1300 cm⁻¹, of the atoms around the reacting bonds alone. Bader's charges are left out where their basins were doubtful, and on a slab with covalent bonds between like atoms, where their signs can mislead. Löwdin's are on another scale, and are too positive by the electrons that their orbitals miss, as their mean shows. Atoms' moments are Hirshfeld's. A slab's gap and edges are those of the whole thin slab at its k-points, surface states and underside included, so they aren't the material's own. Those points omit Γ, so they can overstate even the slab's gap, and serve only to compare states. Where a molecule has no bound empty level, its LUMO is a state of its box. The dipole is the whole cell's, and is positive where its positive end is on top.", "in_order": [{"state": "the surface before the step", "is": "a minimum", "bonded_neighbours_Å": {"Ge11": "Si27 2.38, Si23 2.39, Si12 2.46", "Ge15": "Si27 2.38, Si31 2.39, Si16 2.45"}, "loewdin_charges_e": {"Ge11": -0.05, "Ge15": -0.05, "mean of all atoms": 0.04}, "moments_muB": {"cell": 0.0, "Ge15": -0.51, "Ge11": 0.51}, "gap_eV": {"r²SCAN+rVV10": 1.06, "HSE06-D3(BJ)": 1.41}, "band_edges_from_the_vacuum_eV": {"r²SCAN+rVV10": {"highest_filled": -5.12, "lowest_empty": -4.06}, "HSE06-D3(BJ)": {"highest_filled": -5.27, "lowest_empty": -3.87}}, "dipole_e_Å": 0.19}, {"state": "the arriving gas", "is": "a molecule of GaC₃H₉", "lengths_Å": {"Ga159–C160": 1.96}, "stiff_vibrations_per_cm": [1447, 1454, 3019, 3089, 3118], "bonded_neighbours_Å": {"Ga159": "C164 1.96, C160 1.96, C168 1.96", "C160": "H162 1.09, H163 1.09, H161 1.09, Ga159 1.96"}, "loewdin_charges_e": {"Ga159": 0.96, "C160": -0.8, "mean of all atoms": 0.03}, "homo_lumo_gap_eV": {"r²SCAN+rVV10": 5.45, "HSE06-D3(BJ)": 6.18}}, {"state": "the path's start", "is": "no minimum, but the point from which DFT's free relaxation began, as the potential's search placed it", "energy_eV": -0.17, "lengths_Å": {"Ga159–Ge11": 4.71, "C160–Ge15": 4.06, "Ga159–C160": 1.96}}, {"state": "the path's end", "is": "a minimum", "energy_eV": -2.47, "lengths_Å": {"Ga159–Ge11": 2.43, "C160–Ge15": 1.97, "Ga159–C160": 4.14}, "stiff_vibrations_per_cm": [1452, 1453, 3033, 3125, 3131], "bonded_neighbours_Å": {"Ge11": "Si23 2.40, Si27 2.41, Si12 2.46, Ga159 2.43", "Ge15": "C160 1.97, Si27 2.39, Si31 2.39, Si16 2.45", "Ga159": "C164 1.96, C168 1.96, Ge11 2.43", "C160": "H163 1.09, H161 1.09, H162 1.09, Ge15 1.97"}, "loewdin_charges_e": {"Ge11": -0.17, "Ge15": 0.22, "Ga159": 0.71, "C160": -0.67, "mean of all atoms": 0.04}, "gap_eV": {"r²SCAN+rVV10": 1.98, "HSE06-D3(BJ)": 2.43}, "dipole_e_Å": 0.52}]}, "structures": {"about": "Positions in Å of the reacting groups and the atoms that hold them, with the vacuum along +z. The slab is periodic in its plane, so two bonded atoms may be printed a cell apart. The minima and saddles are r²SCAN+rVV10's.", "the path's start": "Ge11 8.40 7.67 15.04; Si12 10.86 7.68 15.01; Ge15 8.42 11.55 14.97; Si16 10.87 11.54 15.00; Si23 7.78 5.74 13.76; Si27 7.75 9.60 13.79; Si31 7.78 13.50 13.75; Ga159 7.61 8.66 19.58; C160 7.62 10.46 18.80; H161 8.60 10.77 18.44; H162 6.89 10.57 18.00; H163 7.32 11.17 19.59; C164 5.92 7.71 19.84; H165 5.75 7.58 20.91; H166 5.06 8.23 19.41; H167 5.96 6.71 19.40; C168 9.26 7.87 20.28; H169 10.16 8.31 19.85; H170 9.30 8.06 21.36; H171 9.29 6.79 20.15", "the path's end": "Ge11 8.37 7.67 15.09; Si12 10.83 7.69 14.99; Ge15 8.38 11.54 15.05; Si16 10.83 11.53 15.00; Si23 7.80 5.76 13.75; Si27 7.80 9.60 13.77; Si31 7.79 13.47 13.76; Ga159 7.56 7.42 17.36; C160 7.63 11.53 16.87; H161 7.98 10.65 17.41; H162 6.54 11.52 16.81; H163 7.95 12.43 17.40; C164 6.03 6.25 17.69; H165 6.35 5.40 18.29; H166 5.26 6.78 18.26; H167 5.58 5.87 16.77; C168 8.53 8.26 18.85; H169 9.34 8.91 18.52; H170 7.84 8.83 19.48; H171 8.95 7.47 19.47"}, "run_times": ["relaxations with the learned potential PET-MAD and D3(BJ) (158 atoms): 22 s on 8 vCPUs (Intel Xeon).", "r²SCAN+rVV10 relaxation in our DFT code, with the learned potential PET-MAD choosing the steps, 7 runs (158 to 171 atoms): 63 to 1,310 s each on 16 vCPUs (AMD EPYC, Intel Xeon).", "r²SCAN+rVV10 single point in our DFT code, with a search for lower electronic states, 9 runs (158 to 171 atoms): 145 to 358 s each on 16 vCPUs (AMD EPYC, Intel Xeon).", "search for the step's paths with the learned potential PET-MAD and D3(BJ) (171 atoms): 2,957 s on 16 vCPUs (AMD EPYC).", "r²SCAN+rVV10 relaxation of a molecule in our DFT code, with the learned potential PET-MAD choosing the steps (13 atoms): 19 s on 8 vCPUs (AMD EPYC).", "r²SCAN+rVV10 single point of a molecule in our DFT code, with a search for lower electronic states (13 atoms): 30 s on 8 vCPUs (AMD EPYC).", "r²SCAN+rVV10 search for saddles and their ends in our DFT code, with the learned potential PET-MAD choosing the steps (171 atoms): 4,195 s on 16 vCPUs (AMD EPYC).", "rev-vdW-DF2 single point of a molecule in our DFT code, with a search for lower electronic states (13 atoms): 15 s on 8 vCPUs (AMD EPYC).", "RPBE single point of a molecule in our DFT code, with a search for lower electronic states (13 atoms): 14 s on 8 vCPUs (AMD EPYC).", "HSE06-D3(BJ) single point of a molecule in our DFT code, with a search for lower electronic states (13 atoms): 25 s on 8 vCPUs (AMD EPYC).", "rev-vdW-DF2 single point in our DFT code, with a search for lower electronic states, 2 runs (158 to 171 atoms): 118 to 190 s each on 16 vCPUs (AMD EPYC).", "RPBE single point in our DFT code, with a search for lower electronic states, 2 runs (158 to 171 atoms): 87 to 163 s each on 16 vCPUs (AMD EPYC).", "HSE06-D3(BJ) single point in our DFT code, with a search for lower electronic states (158 atoms): 21 s on one H200.", "HSE06-D3(BJ) single point in our DFT code, with a search for lower electronic states (171 atoms): 30 s on one H100.", "r²SCAN+rVV10 force constants by finite differences in our DFT code, 2 runs (158 to 171 atoms): 1,909 to 2,759 s each on 16 vCPUs (AMD EPYC).", "r²SCAN+rVV10 force constants by finite differences in our DFT code (13 atoms): 222 s on 8 vCPUs (AMD EPYC)."]}